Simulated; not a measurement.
{"series": "CH3CCCCH3* → CH3CC* + CH3C*, on the clean faces of conductors", "what_changes": "the face", "about": "These values are gathered from the members' own records, and the series may have further members that aren't given here. A pair of members is compared in the methods that have both. The methods disagree on it if two put it in opposite orders, each by more than any stated margin, and it's otherwise too close to tell if one is within that margin. Signs are counted likewise. A percentage is null where the mean size is within the margin. Agreement between methods doesn't show that they're right.", "quantities": [{"quantity": "the reaction's energy, in eV", "methods_and_checks": ["Plane-wave PAW DFT. rev-vdW-DF2 made the structures and vibrations, from starts that learned potentials proposed, and r²SCAN+rVV10, optB88-vdW and RPBE are single points on those structures. optB88-vdW is close kin to rev-vdW-DF2, so their agreement shows little, and RPBE has no dispersion, so it binds large fragments too weakly. A star marks what is adsorbed. Each fragment is alone in its cell on a clean face, where a film that grows is crowded and rough. Energies are electronic, with no zero-point energy unless they say so. Against 9 binding energies of H, O and small molecules on Ru, Rh and Ir, derived from measurements, the mean absolute error was 0.33 eV (29% of the mean size) in rev-vdW-DF2, 0.49 (43%) in r²SCAN+rVV10, 0.33 (29%) in optB88-vdW and 0.29 (25%) in RPBE. In rev-vdW-DF2, all of them were too strong. RPBE's error is mostly that of NH₃ and two alkanes, which it binds too weakly or not at all. In rev-vdW-DF2, 7 differences between them of over 0.2 eV (0.61 on average) were 25% off, and 100% had the right sign. So rev-vdW-DF2 missed our pass mark (0.2 eV and 25%, with differences under 50% off and 85% right in sign). Trends between faces are barely tested. No measured case had a halogen, a precursor or a large ligand, or was on Mo or a compound."], "members": [{"member": "NiAl(110)", "rev-vdW-DF2": 0.3, "r²SCAN+rVV10": 0.24, "optB88-vdW": 0.28, "RPBE": 0.33}, {"member": "RuAl(100)", "rev-vdW-DF2": 1.13, "r²SCAN+rVV10": 1.19, "optB88-vdW": 1.19, "RPBE": 1.25}], "agreement": {"margin": 0.05, "all methods but RPBE": {"on_each_member's_sign": {"agree": 2, "disagree": 0}, "on_each_pair's_order": {"agree": 1, "disagree": 0}}, "all methods": {"on_each_member's_sign": {"agree": 2, "disagree": 0}, "on_each_pair's_order": {"agree": 1, "disagree": 0}}, "r²SCAN+rVV10 against rev-vdW-DF2": {"on_each_member's_sign": {"agree": 2, "disagree": 0}, "on_each_pair's_order": {"agree": 1, "disagree": 0}, "mean_difference": 0.0, "mean_absolute_difference_as_percent_of_the_mean_size": 8.4, "mean_absolute_difference_in_changes_between_members_as_percent_of_their_mean_size": 14.5}, "optB88-vdW against rev-vdW-DF2": {"on_each_member's_sign": {"agree": 2, "disagree": 0}, "on_each_pair's_order": {"agree": 1, "disagree": 0}, "mean_difference": 0.02, "mean_absolute_difference_as_percent_of_the_mean_size": 5.6, "mean_absolute_difference_in_changes_between_members_as_percent_of_their_mean_size": 9.6}, "RPBE against rev-vdW-DF2": {"on_each_member's_sign": {"agree": 2, "disagree": 0}, "on_each_pair's_order": {"agree": 1, "disagree": 0}, "mean_difference": 0.075, "mean_absolute_difference_as_percent_of_the_mean_size": 10.5, "mean_absolute_difference_in_changes_between_members_as_percent_of_their_mean_size": 10.8}}}, {"quantity": "the barrier, as the rise from the reactants to the highest of them, the top and the products, in eV", "methods_and_checks": ["Plane-wave PAW DFT. rev-vdW-DF2 made the structures and vibrations, from starts that learned potentials proposed, and r²SCAN+rVV10, optB88-vdW and RPBE are single points on those structures. optB88-vdW is close kin to rev-vdW-DF2, so their agreement shows little, and RPBE has no dispersion, so it binds large fragments too weakly. A star marks what is adsorbed. Each fragment is alone in its cell on a clean face, where a film that grows is crowded and rough. Energies are electronic, with no zero-point energy unless they say so. Against 15 barriers of small molecules on Ru, Rh, Ir and NiAl, derived from measurements (three are those of functionals that match molecular beams, one of them RPBE), the mean absolute error was 0.41 eV (46% of the mean size) in rev-vdW-DF2, 0.50 (55%) in r²SCAN+rVV10, 0.35 (39%) in optB88-vdW and 0.16 (18%) in RPBE. On average rev-vdW-DF2 put the 7 from the gas 0.56 eV (77%) too low, the 5 splittings on the surface 0.29 eV (31%) too low and the 3 recombinations 0.28 eV (22%) too high. In rev-vdW-DF2, 29 differences between them of over 0.2 eV (0.87 on average) were 58% off, and 86% had the right sign. So rev-vdW-DF2 missed our pass mark (0.2 eV and 25%, with differences under 50% off and 85% right in sign). RPBE met it. Trends between faces are barely tested. No measured case had a halogen, a precursor or a large ligand, or was on Mo or a silicide."], "members": [{"member": "NiAl(110)", "rev-vdW-DF2": 1.31, "r²SCAN+rVV10": 1.31, "optB88-vdW": 1.29, "RPBE": 1.31}, {"member": "RuAl(100)", "note": "On a rigid slab the saddle has no imaginary mode, so its lowest one is left out of the rates.", "rev-vdW-DF2": 1.32, "r²SCAN+rVV10": 1.24, "optB88-vdW": 1.46, "RPBE": 1.57}], "agreement": {"margin": 0.05, "all methods but RPBE": {"on_each_member's_sign": {"agree": 2, "disagree": 0}, "on_each_pair's_order": {"agree": 0, "disagree": 1}}, "all methods": {"on_each_member's_sign": {"agree": 2, "disagree": 0}, "on_each_pair's_order": {"agree": 0, "disagree": 1}}, "r²SCAN+rVV10 against rev-vdW-DF2": {"on_each_member's_sign": {"agree": 2, "disagree": 0}, "on_each_pair's_order": {"agree": 0, "disagree": 0, "too_close_to_tell": 1}, "mean_difference": -0.04, "mean_absolute_difference_as_percent_of_the_mean_size": 3.0, "mean_absolute_difference_in_changes_between_members_as_percent_of_their_mean_size": null}, "optB88-vdW against rev-vdW-DF2": {"on_each_member's_sign": {"agree": 2, "disagree": 0}, "on_each_pair's_order": {"agree": 0, "disagree": 0, "too_close_to_tell": 1}, "mean_difference": 0.06, "mean_absolute_difference_as_percent_of_the_mean_size": 6.1, "mean_absolute_difference_in_changes_between_members_as_percent_of_their_mean_size": null}, "RPBE against rev-vdW-DF2": {"on_each_member's_sign": {"agree": 2, "disagree": 0}, "on_each_pair's_order": {"agree": 0, "disagree": 0, "too_close_to_tell": 1}, "mean_difference": 0.125, "mean_absolute_difference_as_percent_of_the_mean_size": 9.5, "mean_absolute_difference_in_changes_between_members_as_percent_of_their_mean_size": null}}}]}